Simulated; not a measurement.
{"formula": "Sr21Co14O43", "space_group": "P-1", "property": "electric field gradients and quadrupole couplings", "method": {"name": "r²SCAN+U (U = 2.3 eV on Co)", "program": "dft", "known_error": "In our tests on 74 crystals, none a known magnet or with a U, 83 quadrupole couplings lay typically 10% from the measured ones, but small ones can be far off, and in four salts with nearly degenerate d orbitals Fe's Mössbauer splittings were mostly 1.6 to 3 times too large."}, "notes": ["The gradients are for atoms at rest. Vzz is the tensor's principal value of largest size. A coupling is the size of eQVzz/h, for the isotope's tabulated quadrupole moment Q (Stone, IAEA, INDC(NDS)-0833, 2021). A site's number counts its element's sites in the structure's order.", "The gradients are those of the magnetic state, whose order, uneven filling of the orbitals or slight distortion can give a site a gradient or an asymmetry that the structure's symmetry forbids. Where it makes a site's atoms differ, the largest is given. An NQR line leaves out the hyperfine field of that order, which would split it.", "The remaining notes are on the crystal's structure and ground state.", "In our tests on oxides, the gap in r²SCAN with a U missed measured ones by 0.5 eV on average, and was about as often too wide as too narrow.", "r²SCAN+U can choose the wrong magnetic order, or give one to a crystal that really has none.", "With a U, an order of the d orbitals can distort a crystal far more than it really does."], "caution": "Some of these results are doubtful; see the notes after them.", "values": {"sites": {"Sr1": {"Vzz_1e21_V_per_m2": -6.8, "asymmetry": 0.11, "isotope": "87Sr", "quadrupole_coupling_size_MHz": 50.1, "highest_NQR_line_MHz": 8.35}, "Sr2": {"Vzz_1e21_V_per_m2": -1.22, "asymmetry": 0.17, "isotope": "87Sr", "quadrupole_coupling_size_MHz": 8.96, "highest_NQR_line_MHz": 1.49}, "Sr3": {"Vzz_1e21_V_per_m2": -4.78, "asymmetry": 0.95, "isotope": "87Sr", "quadrupole_coupling_size_MHz": 35.2, "highest_NQR_line_MHz": 5.42}, "Sr4": {"Vzz_1e21_V_per_m2": -6.38, "asymmetry": 0.43, "isotope": "87Sr", "quadrupole_coupling_size_MHz": 47.1, "highest_NQR_line_MHz": 7.73}, "Sr5": {"Vzz_1e21_V_per_m2": -5.33, "asymmetry": 0.1, "isotope": "87Sr", "quadrupole_coupling_size_MHz": 39.3, "highest_NQR_line_MHz": 6.55}, "Sr6": {"Vzz_1e21_V_per_m2": -4.6, "asymmetry": 0.98, "isotope": "87Sr", "quadrupole_coupling_size_MHz": 33.9, "highest_NQR_line_MHz": 5.18}, "Sr7": {"Vzz_1e21_V_per_m2": -5.3, "asymmetry": 0.39, "isotope": "87Sr", "quadrupole_coupling_size_MHz": 39.1, "highest_NQR_line_MHz": 6.43}, "Sr8": {"Vzz_1e21_V_per_m2": -3.81, "asymmetry": 0.15, "isotope": "87Sr", "quadrupole_coupling_size_MHz": 28.1, "highest_NQR_line_MHz": 4.68}, "Sr9": {"Vzz_1e21_V_per_m2": -5.32, "asymmetry": 0.48, "isotope": "87Sr", "quadrupole_coupling_size_MHz": 39.2, "highest_NQR_line_MHz": 6.42}, "Sr10": {"Vzz_1e21_V_per_m2": -6.94, "asymmetry": 0.1, "isotope": "87Sr", "quadrupole_coupling_size_MHz": 51.2, "highest_NQR_line_MHz": 8.53}, "Sr11": {"Vzz_1e21_V_per_m2": -5.02, "asymmetry": 0.43, "isotope": "87Sr", "quadrupole_coupling_size_MHz": 37.0, "highest_NQR_line_MHz": 6.08}, "Co1": {"Vzz_1e21_V_per_m2": 7.73, "asymmetry": 0.02, "Vzz_axis": "towards a neighbouring O", "isotope": "59Co", "quadrupole_coupling_size_MHz": 78.5, "highest_NQR_line_MHz": 16.8}, "Co2": {"Vzz_1e21_V_per_m2": 8.87, "asymmetry": 0.31, "Vzz_axis": "towards a neighbouring O", "isotope": "59Co", "quadrupole_coupling_size_MHz": 90.1, "highest_NQR_line_MHz": 19.1}, "Co3": {"Vzz_1e21_V_per_m2": 7.12, "asymmetry": 0.92, "Vzz_axis": "towards a neighbouring O", "isotope": "59Co", "quadrupole_coupling_size_MHz": 72.4, "highest_NQR_line_MHz": 14.1}, "Co4": {"Vzz_1e21_V_per_m2": 17.5, "asymmetry": 0.16, "Vzz_axis": "at 14° to its shortest bond (to O)", "isotope": "59Co", "quadrupole_coupling_size_MHz": 178, "highest_NQR_line_MHz": 38.0}, "Co5": {"Vzz_1e21_V_per_m2": 9.88, "asymmetry": 0.21, "Vzz_axis": "towards a neighbouring O", "isotope": "59Co", "quadrupole_coupling_size_MHz": 100, "highest_NQR_line_MHz": 21.4}, "Co6": {"Vzz_1e21_V_per_m2": 8.31, "asymmetry": 0.3, "Vzz_axis": "towards a neighbouring O", "isotope": "59Co", "quadrupole_coupling_size_MHz": 84.4, "highest_NQR_line_MHz": 17.9}, "Co7": {"Vzz_1e21_V_per_m2": 14.6, "asymmetry": 0.16, "Vzz_axis": "at 16° to its shortest bond (to O)", "isotope": "59Co", "quadrupole_coupling_size_MHz": 148, "highest_NQR_line_MHz": 31.7}, "O1": {"Vzz_1e21_V_per_m2": 7.23, "asymmetry": 0.08, "isotope": "17O", "quadrupole_coupling_size_MHz": 4.47, "highest_NQR_line_MHz": 1.34}, "O2": {"Vzz_1e21_V_per_m2": 2.44, "asymmetry": 0.05, "isotope": "17O", "quadrupole_coupling_size_MHz": 1.51, "highest_NQR_line_MHz": 0.453}, "O3": {"Vzz_1e21_V_per_m2": 8.44, "asymmetry": 0.75, "isotope": "17O", "quadrupole_coupling_size_MHz": 5.22, "highest_NQR_line_MHz": 1.44}, "O4": {"Vzz_1e21_V_per_m2": 7.32, "asymmetry": 0.4, "isotope": "17O", "quadrupole_coupling_size_MHz": 4.53, "highest_NQR_line_MHz": 1.32}, "O5": {"Vzz_1e21_V_per_m2": 7.01, "asymmetry": 0.32, "isotope": "17O", "quadrupole_coupling_size_MHz": 4.34, "highest_NQR_line_MHz": 1.28}, "O6": {"Vzz_1e21_V_per_m2": 7.76, "asymmetry": 0.51, "isotope": "17O", "quadrupole_coupling_size_MHz": 4.81, "highest_NQR_line_MHz": 1.38}, "O7": {"Vzz_1e21_V_per_m2": 3.81, "asymmetry": 0.64, "isotope": "17O", "quadrupole_coupling_size_MHz": 2.36, "highest_NQR_line_MHz": 0.663}, "O8": {"Vzz_1e21_V_per_m2": 3.6, "asymmetry": 0.67, "isotope": "17O", "quadrupole_coupling_size_MHz": 2.23, "highest_NQR_line_MHz": 0.623}, "O9": {"Vzz_1e21_V_per_m2": 6.57, "asymmetry": 0.75, "isotope": "17O", "quadrupole_coupling_size_MHz": 4.07, "highest_NQR_line_MHz": 1.12}, "O10": {"Vzz_1e21_V_per_m2": 7.24, "asymmetry": 0.55, "isotope": "17O", "quadrupole_coupling_size_MHz": 4.48, "highest_NQR_line_MHz": 1.28}, "O11": {"Vzz_1e21_V_per_m2": 7.75, "asymmetry": 0.42, "isotope": "17O", "quadrupole_coupling_size_MHz": 4.79, "highest_NQR_line_MHz": 1.39}, "O12": {"Vzz_1e21_V_per_m2": 10.5, "asymmetry": 0.47, "isotope": "17O", "quadrupole_coupling_size_MHz": 6.49, "highest_NQR_line_MHz": 1.87}, "O13": {"Vzz_1e21_V_per_m2": 3.89, "asymmetry": 0.81, "isotope": "17O", "quadrupole_coupling_size_MHz": 2.41, "highest_NQR_line_MHz": 0.657}, "O14": {"Vzz_1e21_V_per_m2": 2.97, "asymmetry": 0.36, "isotope": "17O", "quadrupole_coupling_size_MHz": 1.84, "highest_NQR_line_MHz": 0.538}, "O15": {"Vzz_1e21_V_per_m2": 8.81, "asymmetry": 0.79, "isotope": "17O", "quadrupole_coupling_size_MHz": 5.45, "highest_NQR_line_MHz": 1.49}, "O16": {"Vzz_1e21_V_per_m2": 12.6, "asymmetry": 0.33, "isotope": "17O", "quadrupole_coupling_size_MHz": 7.82, "highest_NQR_line_MHz": 2.3}, "O17": {"Vzz_1e21_V_per_m2": 5.52, "asymmetry": 0.7, "isotope": "17O", "quadrupole_coupling_size_MHz": 3.41, "highest_NQR_line_MHz": 0.949}, "O18": {"Vzz_1e21_V_per_m2": 9.79, "asymmetry": 0.74, "isotope": "17O", "quadrupole_coupling_size_MHz": 6.06, "highest_NQR_line_MHz": 1.67}, "O19": {"Vzz_1e21_V_per_m2": 5.0, "asymmetry": 0.51, "isotope": "17O", "quadrupole_coupling_size_MHz": 3.1, "highest_NQR_line_MHz": 0.888}, "O20": {"Vzz_1e21_V_per_m2": 3.49, "asymmetry": 0.76, "isotope": "17O", "quadrupole_coupling_size_MHz": 2.16, "highest_NQR_line_MHz": 0.595}, "O21": {"Vzz_1e21_V_per_m2": 6.38, "asymmetry": 0.77, "isotope": "17O", "quadrupole_coupling_size_MHz": 3.95, "highest_NQR_line_MHz": 1.09}, "O22": {"Vzz_1e21_V_per_m2": 11.0, "asymmetry": 0.43, "isotope": "17O", "quadrupole_coupling_size_MHz": 6.78, "highest_NQR_line_MHz": 1.97}}}, "structure": {"cell": {"a": 8.659, "b": 11.728, "c": 11.761, "alpha": 116.95, "beta": 94.27, "gamma": 94.37}, "sites": [["Sr", "1a", 0, 0, 0], ["Sr", "2i", 0.0052, 0.1838, 0.8154], ["Sr", "2i", 0.1395, 0.71, 0.7109], ["Sr", "2i", 0.1421, 0.5345, 0.8935], ["Sr", "2i", 0.1443, 0.8951, 0.5345], ["Sr", "2i", 0.2816, 0.4321, 0.4316], ["Sr", "2i", 0.2893, 0.2495, 0.6085], ["Sr", "2i", 0.2897, 0.6086, 0.2518], ["Sr", "2i", 0.4249, 0.3265, 0.9632], ["Sr", "2i", 0.4333, 0.1452, 0.1438], ["Sr", "2i", 0.4332, 0.9652, 0.3285], ["Co", "2i", 0.0028, 0.4074, 0.595], ["Co", "2i", 0.1392, 0.3137, 0.1089], ["Co", "2i", 0.1417, 0.1076, 0.3114], ["Co", "2i", 0.285, 0.8241, 0.0374], ["Co", "2i", 0.2867, 0.0319, 0.8289], ["Co", "2i", 0.4291, 0.5439, 0.748], ["Co", "2i", 0.4307, 0.7447, 0.5434], ["O", "1g", 0, 0.5, 0.5], ["O", "2i", 0.0002, 0.3117, 0.6856], ["O", "2i", 0.0759, 0.7752, 0.9493], ["O", "2i", 0.0781, 0.4361, 0.2597], ["O", "2i", 0.0786, 0.2565, 0.4304], ["O", "2i", 0.0844, 0.9491, 0.7806], ["O", "2i", 0.1426, 0.0094, 0.4042], ["O", "2i", 0.1457, 0.4105, 0.0132], ["O", "2i", 0.2144, 0.9964, 0.1602], ["O", "2i", 0.2151, 0.165, 0.9966], ["O", "2i", 0.2273, 0.4889, 0.6644], ["O", "2i", 0.2298, 0.6665, 0.4895], ["O", "2i", 0.2821, 0.1306, 0.7354], ["O", "2i", 0.2868, 0.7435, 0.1373], ["O", "2i", 0.354, 0.7076, 0.8791], ["O", "2i", 0.3568, 0.8711, 0.6936], ["O", "2i", 0.3706, 0.3739, 0.2095], ["O", "2i", 0.3724, 0.2052, 0.3727], ["O", "2i", 0.4307, 0.841, 0.4465], ["O", "2i", 0.4315, 0.4483, 0.8434], ["O", "2i", 0.4903, 0.0792, 0.9117], ["O", "2i", 0.4997, 0.5938, 0.4189]], "relaxed_in": "r²SCAN+U (U = 2.3 eV on Co)", "starting_structure": "a calculated one from the Materials Project"}, "ground_state": {"method": "r²SCAN+U", "program": "dft", "energy_above_hull_meV_per_atom": 11, "magnetic_order": "antiferromagnetic", "kind_of_order_is_decided_in_this_method": false}, "notes_on_the_results": {"notes": ["By Löwdin's projections, Co4's d orbitals hold 7.00 electrons, and dxy + dx²−y² − (dxz + dyz)/2 − dz² is +0.59, with z along the axis of Vzz; Co5's d orbitals hold 6.97 electrons, and dxy + dx²−y² − (dxz + dyz)/2 − dz² is +0.62, with z along the axis of Vzz; Co7's d orbitals hold 6.99 electrons, and dxy + dx²−y² − (dxz + dyz)/2 − dz² is +0.61, with z along the axis of Vzz. These counts move charge from anions to cations, so they compare only between sites with like neighbours, and to about 0.03 electron. A positive imbalance makes Vzz more positive, but uneven p orbitals, which aren't counted, often outweigh it.", "Where the asymmetry is near 1, Vzz's sign and axis say little.", "The remaining notes are on the crystal's structure and ground state.", "The crystal's relaxation began in space group C2/m with 78 atoms in the primitive cell, and didn't keep that symmetry.", "The electrons with a U may settle in several states, and this is the lowest that a search found in this cell."]}, "run_times": {"this_property": ["r²SCAN+U single point with electric field gradients (78 atoms, 24 k-points, spin-polarised): 6.4 min on 16 vCPUs (AMD EPYC).", "r²SCAN+U single point (78 atoms, 24 k-points, spin-polarised): 7.2 min on 16 vCPUs (AMD EPYC).", "Together these used 3.6 vCPU-hours."]}}